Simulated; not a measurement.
{"series": "Binding of NO₃⁻, to give Hg(II) with n × nitrate, at a net charge of +2 − n", "what_changes": "the number of ligands, n", "about": "These values are gathered from the members' own records, and the series may have further members that aren't given here. A pair of members is compared in the methods that have both. The methods disagree on it if two put it in opposite orders, each by more than any stated margin, and it's otherwise too close to tell if one is within that margin. Signs are counted likewise. A percentage is null where the mean size is within the margin. Agreement between methods doesn't show that they're right.", "quantities": [{"quantity": "log₁₀ K of binding, with 12 outer waters", "methods_and_checks": ["Single points in def2-TZVPD and SMD water, with any CCSD(T) in a local approximation (DLPNO) and near its basis limit, on B3LYP-D4's structures and vibrations of the lowest forms that a learned potential proposed, at 25 °C. Any CCSD(T) has ωB97M-V's outer waters. All methods share their arrangements, which scatter by about 6 kJ/mol a solute, so small differences between members may be chance. Against 553 binding constants that were measured, or follow from measured constants, ωB97M-V's values with 12 outer waters were 2.5 powers of ten off on average (50% of their mean size), with a mean error of +1.8. The other methods' average misses were: PBE0-D3(BJ) 3.3, r²SCAN-D4 2.9, CCSD(T) 2.5 (on 131). Between like-charged cases that differ only in the ion or the ligand, the 2741 changes were off by 67% of their measured mean size, and 92% of the 1754 of a power of ten or more had the right sign. Within one oxidation state, the 2708 changes were off by 67% of their measured mean size, and 92% of the 1736 of a power of ten or more had the right sign. The check of ωB97M-V, whose marks were 2 powers of ten, 50% and 85%, was missed."], "members": [{"member": "n = 1", "note": "[Hg(H₂O)₆]²⁺ + NO₃⁻ ⇌ [Hg(NO₃)(H₂O)₅]⁺ + H₂O.", "ωB97M-V": 2.0, "PBE0-D3(BJ)": 2.5, "r²SCAN-D4": 2.7, "CCSD(T)": 2.9}, {"member": "n = 2", "note": "[Hg(NO₃)(H₂O)₅]⁺ + NO₃⁻ ⇌ [Hg(NO₃)₂(H₂O)₄] + H₂O.", "ωB97M-V": -2.2, "PBE0-D3(BJ)": -0.1, "r²SCAN-D4": -1.1, "CCSD(T)": -1.6}], "agreement": {"margin": 0.5, "all methods": {"on_each_member's_sign": {"agree": 1, "disagree": 0, "too_close_to_tell": 1}, "on_each_pair's_order": {"agree": 1, "disagree": 0}}, "PBE0-D3(BJ) against ωB97M-V": {"on_each_member's_sign": {"agree": 1, "disagree": 0, "too_close_to_tell": 1}, "on_each_pair's_order": {"agree": 1, "disagree": 0}, "mean_difference": 1.3, "mean_absolute_difference_as_percent_of_the_mean_size": 61.9, "mean_absolute_difference_in_changes_between_members_as_percent_of_their_mean_size": 38.1}, "r²SCAN-D4 against ωB97M-V": {"on_each_member's_sign": {"agree": 2, "disagree": 0}, "on_each_pair's_order": {"agree": 1, "disagree": 0}, "mean_difference": 0.9, "mean_absolute_difference_as_percent_of_the_mean_size": 42.9, "mean_absolute_difference_in_changes_between_members_as_percent_of_their_mean_size": 9.5}, "CCSD(T) against ωB97M-V": {"on_each_member's_sign": {"agree": 2, "disagree": 0}, "on_each_pair's_order": {"agree": 1, "disagree": 0}, "mean_difference": 0.75, "mean_absolute_difference_as_percent_of_the_mean_size": 35.7, "mean_absolute_difference_in_changes_between_members_as_percent_of_their_mean_size": 7.1}}}, {"quantity": "log₁₀ K of binding, with no outer waters", "methods_and_checks": ["Single points in def2-TZVPD and SMD water, with any CCSD(T) in a local approximation (DLPNO) and near its basis limit, on B3LYP-D4's structures and vibrations of the lowest forms that a learned potential proposed, at 25 °C. Each species' form was chosen by ωB97M-V, allowing for outer waters, and so needn't be its lowest without them, or in another method. Against 553 binding constants that were measured, or follow from measured constants, ωB97M-V's values with no outer waters were 9.3 powers of ten off on average (185% of their mean size), with a mean error of +9.3. The other methods' average misses were: PBE0-D3(BJ) 10.0, r²SCAN-D4 10.1, LC-ωPBE-D3(BJ) 10.4, CCSD(T) 9.1 (on 188). Between like-charged cases that differ only in the ion or the ligand, the 2741 changes were off by 121% of their measured mean size, and 93% of the 1754 of a power of ten or more had the right sign. Within one oxidation state, the 2708 changes were off by 120% of their measured mean size, and 93% of the 1736 of a power of ten or more had the right sign. The check of ωB97M-V, whose marks were 2 powers of ten, 50% and 85%, was missed."], "members": [{"member": "n = 1", "note": "[Hg(H₂O)₆]²⁺ + NO₃⁻ ⇌ [Hg(NO₃)(H₂O)₅]⁺ + H₂O.", "ωB97M-V": 1.2, "PBE0-D3(BJ)": 1.3, "r²SCAN-D4": 2.0, "LC-ωPBE-D3(BJ)": 0.8, "CCSD(T)": 2.2}, {"member": "n = 2", "note": "[Hg(NO₃)(H₂O)₅]⁺ + NO₃⁻ ⇌ [Hg(NO₃)₂(H₂O)₄] + H₂O.", "ωB97M-V": 1.1, "PBE0-D3(BJ)": 0.7, "r²SCAN-D4": 1.8, "LC-ωPBE-D3(BJ)": 0.0, "CCSD(T)": 1.7}], "agreement": {"margin": 0.5, "all methods": {"on_each_member's_sign": {"agree": 1, "disagree": 0, "too_close_to_tell": 1}, "on_each_pair's_order": {"agree": 0, "disagree": 0, "too_close_to_tell": 1}}, "PBE0-D3(BJ) against ωB97M-V": {"on_each_member's_sign": {"agree": 2, "disagree": 0}, "on_each_pair's_order": {"agree": 0, "disagree": 0, "too_close_to_tell": 1}, "mean_difference": -0.15, "mean_absolute_difference_as_percent_of_the_mean_size": 21.7, "mean_absolute_difference_in_changes_between_members_as_percent_of_their_mean_size": null}, "r²SCAN-D4 against ωB97M-V": {"on_each_member's_sign": {"agree": 2, "disagree": 0}, "on_each_pair's_order": {"agree": 0, "disagree": 0, "too_close_to_tell": 1}, "mean_difference": 0.75, "mean_absolute_difference_as_percent_of_the_mean_size": 65.2, "mean_absolute_difference_in_changes_between_members_as_percent_of_their_mean_size": null}, "LC-ωPBE-D3(BJ) against ωB97M-V": {"on_each_member's_sign": {"agree": 1, "disagree": 0, "too_close_to_tell": 1}, "on_each_pair's_order": {"agree": 0, "disagree": 0, "too_close_to_tell": 1}, "mean_difference": -0.75, "mean_absolute_difference_as_percent_of_the_mean_size": 65.2, "mean_absolute_difference_in_changes_between_members_as_percent_of_their_mean_size": null}, "CCSD(T) against ωB97M-V": {"on_each_member's_sign": {"agree": 2, "disagree": 0}, "on_each_pair's_order": {"agree": 0, "disagree": 0, "too_close_to_tell": 1}, "mean_difference": 0.8, "mean_absolute_difference_as_percent_of_the_mean_size": 69.6, "mean_absolute_difference_in_changes_between_members_as_percent_of_their_mean_size": null}}}, {"quantity": "the product's shortest bond from the centre to that ligand, in Å", "methods_and_checks": ["B3LYP-D4 in C-PCM water, with no outer waters. Each species' form was chosen by ωB97M-V, allowing for outer waters, and so needn't be its lowest without them, or in another method."], "members": [{"member": "n = 1", "note": "In [Hg(NO₃)(H₂O)₅]⁺.", "B3LYP-D4": 2.511}, {"member": "n = 2", "note": "In [Hg(NO₃)₂(H₂O)₄].", "B3LYP-D4": 2.454}]}]}